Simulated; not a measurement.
{"formula": "Sr2BiIrO6", "space_group": "P2_1/c", "property": "magnetic ground state among collinear orders", "method": {"name": "r²SCAN", "program": "The DFT code, and the DFT code for spin–orbit coupling, in r²SCAN's locally collinear form", "known_error": "On oxides and halides that come out as metals without a U in our tests, it told rightly whether a magnet has a net moment or is an antiferromagnet in 25 of 44, and gave moments to 32 of 38 that have no magnetic order. Its competing phases and elements may have used any of our builds. Put on one zero, their energies agreed within 0.13 meV per atom in nine of ten, but about one magnetic run in fifty ended in another state."}, "notes": ["The moments are spins alone, and a site's is that within a sphere whose radius is about 0.4 of its atom's shortest bond. That holds only a third to three quarters of a 4d or 5d ion's spin.", "A label such as O1 counts that element's sites, in the structure's order.", "The values with spin–orbit coupling rest on a further run, with no atom moved and the spins started along c. All the others leave it out.", "Without a U, r²SCAN can turn an insulating oxide or halide with moments into a metal.", "The magnetic orders were compared without spin–orbit coupling, which is strong on Ir, and can change which is lowest.", "r²SCAN can give a metal moments that are too large, or that the real one lacks, and can choose the wrong order."], "caution": "Some of these results are doubtful; see the notes after them.", "values": {"magnetic_order": "antiferromagnetic", "kind_of_order_is_decided_in_this_method": true, "net_moment_μB_per_formula_unit": 0.0, "site_moments_μB": {"Ir": [0.79, -0.79], "O1": [0.14, -0.14], "O2": [0.08, -0.08], "O3": [0.06, -0.06]}, "with_spin_orbit": {"sizes_of_spin_moments_μB": {"Ir": 0.67}, "net_spin_moment_μB_per_formula_unit": 0.33}, "without_it_on_the_same_k_points": {"sizes_of_spin_moments_μB": {"Ir": 0.8}, "net_spin_moment_μB_per_formula_unit": 0.0}, "list_of_orders": [{"order": "the ground state's order (spins opposed in none of the Ir–Ir pairs at 5.79 Å, all at 5.84 Å and none at 5.99 Å)", "energy_meV_per_magnetic_atom": -2.4}, {"order": "parallel spins", "energy_meV_per_magnetic_atom": 0}, {"order": "spins opposed in all of the Ir–Ir pairs at 5.79 Å, none at 5.84 Å and none at 5.99 Å", "energy_meV_per_magnetic_atom": 2.5}, {"order": "spins opposed in none of the Ir–Ir pairs at 5.79 Å, half at 5.84 Å and none at 5.99 Å", "energy_meV_per_magnetic_atom": 9.6}]}, "structure": {"cell": {"a": 5.813, "b": 5.984, "c": 10.007, "beta": 124.82}, "sites": [["Sr", "4e", 0.2664, 0.049, 0.7507], ["Bi", "2a", 0, 0, 0], ["Ir", "2d", 0.5, 0, 0.5], ["O", "4e", 0.1802, 0.0317, 0.2744], ["O", "4e", 0.2718, 0.6913, 0.0459], ["O", "4e", 0.3683, 0.2262, 0.0547]], "relaxed_in": "r²SCAN", "starting_structure": "a calculated one from the Alexandria database"}, "ground_state": {"method": "r²SCAN", "program": "The DFT code, and the DFT code for spin–orbit coupling, in r²SCAN's locally collinear form", "energy_above_hull_meV_per_atom": 42}, "notes_on_the_results": {"notes": ["By their coarse meshes of k-points, the list's energies can be several meV off.", "Spins are parallel out to 5.81 Å, and opposed in all of the Ir–Ir pairs at 5.83 Å and in all at 5.88 Å. The spins form alternating (001) layers, 4.1 Å apart.", "This is the lowest state found from ten collinear starts. The list's distances and energies, per Ir, are from rougher runs with fewer k-points, on the structure relaxed from parallel spins. With the two compared states relaxed and with the full k-points, this state lies 5.0 meV per Ir below parallel spins. The list leaves out further states, from +12.8 up.", "Spin–orbit coupling takes the ground state's density of states at the Fermi level from 0.26 to 0.18 per eV per atom.", "With the coupling, single spins ended up to 40° from their starting order and axis, so its changes include that.", "With spin–orbit coupling, Ir's spin density can point many ways within each atom, and r²SCAN has no unique form for that. The run with it takes the locally collinear form, which follows the spin's direction at each point. The gap and Ir's spin can depend strongly on that choice, and on the code. The projected form, which is the DFT code's default and takes only the spin along one axis, tends to give narrower gaps, and the multicollinear form wider ones. None is known to be the most accurate.", "The integral of the spin density's size, whatever its direction, is 1.61 μB per formula unit with the coupling and 1.88 without it."]}}